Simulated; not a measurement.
{"formula": "Ag5In2Cl12", "space_group": "C2/m", "property": "orbital make-up of the electronic states", "method": {"name": "r²SCAN+rVV10, with Löwdin's projections of the states", "program": "our DFT code", "known_error": "In our tests on 61 crystals, our DFT code and VASP agreed within 0.05 eV on a centre and 1 point on a share nine times in ten, but another choice of orbitals often changes a share by 10 to 60% of itself, and typically moves a centre by 0.1 eV, or by 0.3 for an early metal's d and 0.7 for a metal's p."}, "notes": ["Our DFT code projects the states on free atoms' orbitals, made orthogonal by Löwdin's method, and our own script averages over energy, so counts and shares are approximate.", "A shell's centre is the mean energy of the middle 80% of its filled states, over all its element's atoms, and its marks are the means around their 10% and 90% points. Its count includes its share of the bonds, so a formally empty shell has one too.", "Energies are from the Fermi level, and states are counted down to −12 eV, or −17 for In 5s, In 5p and Cl 3p. A shell may have gaps between its marks, so its centre is a mean and needn't be a level. Weight in a distant band can pull a mark far out, and the centre too.", "Densities of states are of both spins, and are converged to about 5%, except beside narrow peaks and in dips. Those at the Fermi level are averaged over about 0.1 eV, so beside a steep edge they take in its tail.", "The rest of the states lies in shells that aren't named, such as most elements' outer s, or in no orbital, as between the atoms. Most metals' empty p shells aren't projected on, so their neighbours' counts and shares take in part of that weight.", "These states are calculated without spin–orbit coupling, which would split In 5p."], "caution": "The crystal's structure or ground state is in some doubt; see the notes after the results.", "values": {"filled_shells": {"Ag 4d": {"electrons_per_atom": 9.8, "centre_eV": -2.64, "lower_mark_eV": -4.3, "upper_mark_eV": -1.1}, "In 5s": {"electrons_per_atom": 0.8, "centre_eV": -7.78, "lower_mark_eV": -16.3, "upper_mark_eV": -5.5}, "In 5p": {"electrons_per_atom": 1.4, "centre_eV": null, "lower_mark_eV": null, "upper_mark_eV": -3.4}, "Cl 3p": {"electrons_per_atom": 5.5, "centre_eV": -3.27, "lower_mark_eV": -5.2, "upper_mark_eV": -1.3}}, "states_at_the_fermi_level_per_eV_per_atom": 0.087, "mean_states_per_eV_per_atom_in_ranges_from_the_fermi_level": {"−1.5 to 0 eV": 0.6, "−0.3 to 0 eV": 0.09, "0 to 0.3 eV": 0.12, "0 to 1.5 eV": 0.035}, "shares_at_the_fermi_level_percent": {"Cl 3p": 53, "Ag 4d": 42, "the rest": 4}, "states_at_the_fermi_level_per_eV_per_atom_of_its_element": {"Ag 4d": 0.14, "In 5s": 0.002, "In 5p": 0.002, "Cl 3p": 0.073}}, "structure": {"cell": {"a": 13.661, "b": 7.36, "c": 9.22, "beta": 104.07}, "sites": [["Ag", "2a", 0, 0, 0], ["Ag", "4i", 0.2767, 0, 0.7997], ["Ag", "4i", 0.2923, 0, 0.1254], ["In", "4h", 0, 0.2506, 0.5], ["Cl", "4i", 0.0419, 0, 0.3331], ["Cl", "4i", 0.4623, 0, 0.6745], ["Cl", "8j", 0.13, 0.2437, 0.0262], ["Cl", "8j", 0.1795, 0.2612, 0.6388]], "relaxed_in": "r²SCAN+rVV10", "starting_structure": "a calculated one from the Alexandria database"}, "ground_state": {"method": "r²SCAN+rVV10", "program": "our DFT code", "energy_above_hull_meV_per_atom": 29, "magnetic_order": "none"}, "notes_on_the_results": {"notes": ["Part of In 5p lies far down, among the s bands, which pull its lower mark down to −16.1 eV, and can pull its centre too, which comes out at −8.93 eV, so neither is given as a value.", "Within 1.5 eV of the Fermi level the density of states, per eV and atom and averaged over about 0.1 eV, is highest (1.23) at −1.40 eV. Within 1.5 eV of the Fermi level it is lowest (0.000) at +1.10 eV.", "The remaining notes are on the crystal's structure and ground state.", "By the formula's charges, there are holes on its Ag or its anions, which r²SCAN+rVV10 may spread too far. So the real crystal may have moments or a gap, as most other salts with such holes do in our calculations."]}, "run_times": {"this_property": ["Our DFT code, r²SCAN+rVV10 single point with density of states (19 atoms, 144 k-points, 800-point k-mesh for the density of states): 2.0 min on 16 vCPUs (Intel Xeon)."]}}